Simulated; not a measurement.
{"formula": "K3La2ThS6", "space_group": "C2/m", "property": "optical response and colour of a metal", "method": {"name": "r²SCAN+rVV10", "program": "dft", "known_error": "In our tests on 21 metals, its reflectance near 633 nm missed the measured one by 4 percentage points in the median, but by 19 to 28 in copper, TiN and AuAl₂, and in an earlier test by 38 in VN."}, "notes": ["The spectrum is that of independent particles, without local fields or spin–orbit coupling. The free electrons' damping isn't calculated, but taken as 0.1 eV. The transitions between bands are smeared by 0.1 eV, and their lifetimes, which would smooth peaks and dips, are left out.", "A reflectance is a flat surface's at normal incidence, and the colour is that of its mirror reflection in daylight. They and ε are means over polarisations. The film is free-standing and has that mean ε, and the sunlight is AM1.5G. The sphere is far smaller than the wavelength, and a value for a range is a mean over photon energy.", "r²SCAN+rVV10 misplaces the f levels of La, so the transitions from or to them are unreliable.", "The lowest plasmon is taken as the first energy at which ε₁ rises through zero with an ε₂ under 2, or under 5 if that zero is sharp. The strongest peak of energy loss can lie far higher."], "values": {"unscreened_plasma_energy_of_free_electrons_eV": 1.82, "least_unscreened_plasma_energy_over_polarisations_eV": 1.54, "polarisation_of_plasmon_and_onset": "in the direction in which the crystal conducts best", "lowest_plasmon_eV": 0.83, "interband_onset_eV": null, "width_of_clear_window_above_plasmon_eV": 0.13, "reflectance_percent": {"450 nm": 15, "550 nm": 11, "633 nm": 15, "650 nm": 15}, "permittivity_at_633_nm": {"ε1": 4.6, "ε2": 1.6}, "interband_ε2": {"0.5 eV": 0.87, "0.75 eV": 0.78, "1 eV": 1.2, "1.25 eV": 0.95, "1.5 eV": 0.61, "2 eV": 1.6, "3 eV": 0.11, "5 eV": 5.8}, "colour_CIELAB": {"L*": 42, "a*": 7, "b*": -6, "C*": 10}, "sunlight_absorbed_by_an_opaque_piece_percent": 84, "daylight_through_a_10_nm_film_percent": 89, "width_of_hyperbolic_range_eV": 0.0, "absorption_of_a_small_sphere_in_water_um2_per_um3": {"400 to 700 nm": 2.0, "700 to 1350 nm": 3.4}, "mean_interband_ε2_from_800_to_2500_nm": 0.89}, "structure": {"cell": {"a": 18.947, "b": 4.204, "c": 8.762, "beta": 106.28}, "sites": [["K", "2a", 0, 0, 0], ["K", "4i", 0.3311, 0, 0.6661], ["La", "4i", 0.3331, 0, 0.1638], ["Th", "2c", 0, 0, 0.5], ["S", "4i", 0.1544, 0, 0.5961], ["S", "4i", 0.1738, 0, 0.0662], ["S", "4i", 0.4951, 0, 0.2779]], "relaxed_in": "r²SCAN+rVV10", "starting_structure": "a calculated one from the Alexandria database"}, "ground_state": {"method": "r²SCAN+rVV10", "program": "dft", "energy_above_hull_meV_per_atom": 30, "magnetic_order": "none"}, "notes_on_the_results": {"notes": ["The free electrons' plasma energy is 1.82 eV (2.0 along b, 1.8 perpendicular to the ab plane and 1.5 along a). The plasmon is given for light polarised in the direction in which the crystal conducts best. With the transitions between bands, the lowest plasmon lies at 0.83 eV, where that polarisation's ε₁ rises through zero and ε₂, with the free electrons' part, is 1.6.", "Up to 8 eV, the mean ε₂ of the transitions between bands has 5 peaks, of which the lowest in energy and the most prominent are 1.2 at 1.0 eV, 1.6 at 2.0 eV, 6.2 at 4.9 eV and 7.3 at 6.9 eV. For light polarised in the direction in which the crystal conducts best, the ε₂ of the transitions between bands is already over 1 at 0.3 eV, the lowest energy that is looked at, so no onset is given. But it falls under 1 higher up. Counting only energies below 5 eV, it stays there longest from 2.38 eV, and that stretch ends at 3.42 eV. It stays under 1 from the plasmon up to 0.96 eV, which is a clear window of 0.13 eV.", "At 633 nm, depending on the polarisation, the reflectance runs from 11 to 18%, a contrast of 7 points.", "Between 0.5 and 5 eV, a small sphere of it in water absorbs with its most prominent peak at 0.65 eV, where its cross-section for each volume is 37 μm² per μm³ and ε is −3.3 + 1.3i for the polarisation that absorbs most. The sphere's plasmon needs ε₁ near −3.5 and a small ε₂.", "From 7.75 eV to 8 eV, the highest that is looked at, ε₁ is negative for one polarisation and positive for another, and that is the widest of several such stretches. But to count as hyperbolic it has to be larger in size than ε₂ in both, and no such range is 0.05 eV wide. Within that stretch it comes nearest at 7.93 eV, where ε is −0.86 + 5.7i at 52° from c and 1.1 + 6.8i at 36° from a.", "The remaining notes are on the crystal's structure and ground state.", "The ground state's Fermi level lies about 0.4 eV above a gap of about 2.8 eV, with 1 electron between them for every 12 atoms."]}, "run_times": {"this_property": ["r²SCAN+rVV10 single point with independent-particle optics (12 atoms, 200 k-points, 100-point k-mesh for the optics, 178 bands, k·p interpolation between the k-points): 72 s on 16 vCPUs (Intel Xeon)."]}}